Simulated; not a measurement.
{"film": "amorphous In–Ga–Zn oxide (In:Ga:Zn = 1:1:2)", "defect": "one added H", "method": "Plane-wave PAW DFT in VASP 6.6.1, with the potentials In_d, Ga_d_GW, Zn, O and H, at 450 eV, in a periodic amorphous cell of about 72 metal atoms, made self-consistent at the one k-point (¼, ¼, ¼). Each run begins with a rough one in PBEsol, which in a charged cell gives a BRMIX warning, as it starts from neutral atoms. Every run is a single point at a structure that r²SCAN relaxed in our DFT code, in a cell that a learned potential had quenched. A defect's structure is a minimum from a search about one site. It needn't be the lowest there, nor its charge the stable one. The cell has one defect for about 100 O, and a uniform background cancels any charge. Its O are matched to the perfect film's by the least movement, which also names any vacant site, and a distance from the defect is from the nearest of that site and its H. r²SCAN and LAK are meta-GGAs, and HSE06 is a screened hybrid. A shift is a core electron's binding energy, as XPS sees it, less its element's mean in the perfect cell. An initial-state shift has no hole, and is that of the depth of r²SCAN's 1s level, for the metals too. A shift with the hole comes from the cost in total energy of taking an electron from one atom's O 1s, In 3d, Ga 2p or Zn 2p shell and out of the cell, while the valence electrons relax, without spin, and the atoms and the other core electrons are held. That cost less the 1s level's depth is set against its mean over eight O, or two atoms of that metal, drawn at random from the perfect cell, and the difference is added to the initial-state shift. A defect's cell is aligned with the perfect one on the levels of the half of the atoms that lie furthest from the defect. The atoms described are any hydroxyl's O, the nearest metal to any H on metal and, where electrons are trapped, the nearby metal or pair of metals whose spheres gain most s electrons in r²SCAN. Beside an H, those must also match the metals that hold the electrons in our DFT code. If that leaves no O or no metal, the most changed one is added, which is that within 4 Å whose 1s level the defect moves most, up or down. In, Ga and Zn count as bonded to O within 2.65, 2.35 and 2.5 Å, and to H within 2.45, 2.2 and 2.25, and H to O within 1.3.", "film's_making": "The film is modelled by 8 cubic, periodic and stoichiometric cells of 162 atoms, with no surface and no hydrogen of their own. A learned potential cooled each from a melt, at 30 K/ps from 1,900 to 700 K, at no pressure. Most compositions were cooled more slowly, but those like this one then tend to crystallise. r²SCAN relaxed the cells to zero pressure, though a cube keeps a shear stress of about 1 GPa, and aged them: it put a vacancy (neutral, and +2) or a proton at each O, or a hydride beside each metal atom, relaxed, undid that and relaxed again, and kept any form that was over 0.04 eV lower with no O–O or metal–metal bond. A wider search can still find lower ones. A sputtered or ALD film isn't made so, and its structure may differ.", "known_errors": "An initial-state shift can have the wrong sign beside a defect: in our first 450 or so defects, r²SCAN's hole added 0.4 to 1.0 eV at a hydroxyl, and took 0.3 to 1.0 eV from a metal with trapped electrons, 0.2 ± 0.1 from a hydride's metal and 0.1 ± 0.2 from an O beside a vacancy. Beside a charged defect that was alone, with no free carriers, the shifts would be roughly 0.2 eV higher for each positive charge and lower for each negative one, which can be 100% of them, and that isn't added. The few drawn atoms leave the zero of the shifts with a hole unsure by about 0.04 eV, or 8% of a shift of 0.5 eV. In five defects' cells, a cutoff of 600 eV or four k-points moved r²SCAN's shifts by at most 0.01 eV, or 2% of their mean size. Between gases, such shifts were within about 5% of those of PySCF with all electrons, though each metal had only two or three gases. No larger cell was tried, and no second code has repeated a film.", "lab_check": "Against hydroxyls' measured O 1s shifts in eight crystalline hydroxides and oxyhydroxides, r²SCAN's were 14% (0.16 eV) off on average, mostly too small, which passes our bar of 25%. LAK's and HSE06's were 12% off. In amorphous InGaZnO₄, ZnGa₂O₄ and ZnAl₂O₄, seven separations of O 1s from a metal's line, less the same in that metal's own oxide, were 92% (0.23 eV) off in r²SCAN, which misses that bar, though the sources themselves scatter by 0.1 to 0.3 eV. The shifts of metal–metal bonds in GaSe and InSe had the right sign and were 33% too small, but are too few for a test. No shift at a vacancy or a hydride was checked.", "series": "XPS shifts: added H atoms in amorphous In–Ga–Zn oxide (In:Ga:Zn = 1:1:2)", "cell": {"name": "cell 1, site 132", "atoms_with_no_defect": "In18 Ga18 Zn36 O90", "side_Å": 12.81, "film's_density_g/cm³": 5.67}, "charge": "+1", "hydrogen_is": "a hydroxyl", "atoms_within_4_Å_of_the_defect_or_described_below,_by_their_numbers_in_this_cell,_xyz_in_Å": "H 162: 0.00 0.00 0.00; O 127: -0.09 -0.24 -0.95; O 122: 0.92 0.70 1.57; Ga 19: 0.84 -1.86 -1.13; Zn 38: -0.16 1.62 -1.79; Ga 26: 2.37 -0.39 1.29; O 80: 2.37 -1.52 -0.17; Zn 44: 0.36 2.51 1.31; O 152: -2.20 -1.78 0.36; O 110: -0.38 3.03 -0.43; O 128: 0.03 -3.36 -0.28; O 142: -2.00 1.46 -2.55; O 118: -1.48 -0.27 3.27; Ga 30: -1.22 -3.21 1.08; Ga 22: -2.81 -1.81 -1.40; O 120: 2.59 2.69 -0.50; In 6: 0.56 0.14 3.72; In 14: -3.29 -0.73 1.80; O 115: 2.15 -1.22 2.92; O 150: 2.98 0.36 -2.44; O 156: 0.95 -2.61 -2.78; O 154: 0.94 2.01 -3.29", "about_this_form": ["A wider search in r²SCAN has since found a lower form at this site and charge."], "atoms": [{"line": "O 1s of atom 127", "is": "a hydroxyl's O", "neighbours_(and_how_many_O_each_metal_has)": "Ga at 1.88 Å (4 O), Zn at 2.04 Å (4 O); H at 0.981 Å", "from_the_defect_Å": 0.98, "in_the_perfect_film": "Ga at 1.83 Å (4 O), Ga at 1.96 Å (5 O), Zn at 2.00 Å (4 O)", "moved_from_there_Å": 1.17, "initial-state_shift_in_r²SCAN_eV": 0.61, "of_which_the_change_from_the_perfect_film_eV": 0.83, "shift_with_the_hole_eV": {"r²SCAN": 1.41, "LAK": 1.56, "HSE06": 1.46}}, {"line": "Zn 2p of atom 38", "is": "the most changed metal within 4 Å", "neighbours": "O at 1.91, 1.97, 1.99 and 2.04 Å; nearest metal Zn at 3.06 Å", "from_the_defect_Å": 2.42, "in_the_perfect_film": "O at 1.85, 1.87 and 1.93 Å; nearest metal Zn at 2.90 Å", "moved_from_there_Å": 0.46, "initial-state_shift_in_r²SCAN_eV": -0.34, "of_which_the_change_from_the_perfect_film_eV": -0.82, "shift_with_the_hole_eV": {"r²SCAN": -0.28, "LAK": -0.3, "HSE06": -0.28}}], "other_atoms_within_4_Å": {"columns": "the atom (and its neighbours), its distance from the defect in Å, its initial-state shift in r²SCAN, and the change in that from the perfect film, in eV", "rows": ["O 122 (InGaZn) 1.95 -0.17 0.19", "Ga 19 (4 O) 2.34 0.26 0.23", "Ga 26 (4 O) 2.72 0.10 0.06", "O 80 (InGa2) 2.82 0.15 -0.10", "Zn 44 (4 O) 2.85 -0.12 -0.04", "O 152 (InGa2) 2.85 0.52 0.61", "O 110 (InZn3) 3.09 0.00 -0.35", "O 128 (InGa2) 3.38 0.41 0.22", "O 142 (InGaZn2) 3.55 0.25 -0.01", "O 118 (In3Zn) 3.59 -0.64 0.07", "Ga 30 (4 O) 3.60 0.34 0.28", "Ga 22 (4 O, was 5 O) 3.62 -0.13 0.08", "O 120 (In2Zn) 3.76 -0.97 -0.13", "In 6 (6 O) 3.77 0.28 0.08", "In 14 (5 O) 3.82 0.14 0.10", "O 115 (InGaZn2) 3.83 0.22 0.01", "O 150 (In3) 3.87 -0.54 0.00", "O 156 (Ga2Zn, was InGa2Zn) 3.93 -0.06 -0.20", "O 154 (In2Zn) 3.97 -0.78 -0.29"]}, "initial-state_shifts_in_r²SCAN_of_the_cell's_89_O_other_than_a_hydroxyl's": {"mean_change_from_the_perfect_film_of_the_12_within_4_Å_eV": 0.0, "greatest_eV": {"here": 0.82, "at_the_same_sites_in_the_perfect_film": 0.79}, "number_over_+0.8_eV": {"here": 1, "at_the_same_sites_in_the_perfect_film": 0}}, "rough_addition_to_the_shifts_beside_the_defect_if_it_were_alone,_with_no_background_or_free_carriers,_as_a_point_charge_in_the_film's_calculated_static_permittivity_eV": 0.23, "mean_seconds_for_one_hole_on_16_vCPUs,_with_the_last_two_starting_from_r²SCAN's_orbitals": {"the start in PBEsol": 280, "r²SCAN": 461, "LAK": 506, "HSE06": 2918}, "run_times": ["r²SCAN ground state, with core levels and field gradients, in VASP, 2 runs (162 to 163 atoms): 506 to 581 s each on 16 vCPUs (AMD EPYC).", "single points with a core hole in r²SCAN, then LAK, then HSE06, in VASP, 2 runs (163 atoms): 4,060 to 4,275 s each on 16 vCPUs (AMD EPYC, Intel Xeon).", "LAK ground state, with core levels and field gradients, in VASP (163 atoms): 821 s on 16 vCPUs (AMD EPYC).", "HSE06 ground state, with core levels and field gradients, in VASP (163 atoms): 3,626 s on 16 vCPUs (AMD EPYC)."]}